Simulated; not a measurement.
{"formula": "Cu2ZrTe3", "space_group": "C2/m", "property": "point defect", "of": {"defect": "Cu on Zr's site"}, "method": {"name": "r²SCAN+rVV10 supercell at one k-point, searched from several starting structures in PBEsol, corrected for its size, and set against HSE06's band edges", "program": "VASP 6.6.1, with our DFT code for the band edges and the permittivity, and pydefect 0.10.1 for the correction", "known_error": "This sort of defect wasn't checked systematically, but donors' levels deeper than 0.1 eV were 0.4 eV from measured ones on average, and anion vacancies' 0.6 eV; formation energies were 0.5 eV off for Schottky and Frenkel pairs, nearly all in halides, and a like calculation of neutral oxygen vacancies was 0.8 eV off; those tests had no host whose gap r²SCAN closes."}, "notes": ["Charges from −1 to −3 were calculated, in a supercell of 48 atoms whose images lie 10.9 Å apart. There, at one mean-value k-point, away from Γ, VASP relaxed nine defect structures with PBEsol, and then, with r²SCAN+rVV10, the best at each charge that the defect held. A relaxation stops, often at its first step in the second functional, once it is predicted to gain under 4 meV more in the first or 8 meV in the second, and that gain is counted. One that runs out of steps may have up to 50 meV left. The size correction (after Kumagai and Oba) uses a static permittivity of 11 to 21 by axis, from our DFT code's perturbation theory with r²SCAN. That functional gives this crystal next to no gap, so the permittivity is a rough one, from a coarse k-mesh that avoids the points of high symmetry, and with the response to a field in HSE06.", "Where Cu has a partly filled d or f shell, its levels are less sure, since r²SCAN misplaces such a shell.", "Each charge's spin was chosen at a k-point that splits degenerate levels, and in PBEsol unless another came close there, so a higher one may be the true one. Only the nearest neighbours are listed, so longer bonds may be left out.", "The remaining notes are on the crystal's structure and ground state.", "r²SCAN+rVV10 puts Cu's and Ag's filled d levels too high, so such a compound's gap is typically 0.6 to 1.1 eV too narrow, and can close."], "caution": "Some of these results are doubtful; see the notes after them.", "structure": {"cell": {"a": 20.375, "b": 4.062, "c": 7.289, "beta": 98.83}, "sites": [["Cu", "4i", 0.0487, 0, 0.1482], ["Cu", "4i", 0.2857, 0, 0.576], ["Zr", "4i", 0.3539, 0, 0.9493], ["Te", "4i", 0.079, 0, 0.8171], ["Te", "4i", 0.2499, 0, 0.2204], ["Te", "4i", 0.4154, 0, 0.6372]], "relaxed_in": "r²SCAN+rVV10", "starting_structure": "a calculated one from the Materials Project"}, "values": {"host_band_gap_eV": 0.3, "stable_charges": [-1, -2], "further_charges_may_be_stable": true, "transition_levels": [{"charges": "-1/-2", "above_valence_band_eV": null, "below_conduction_band_eV": null}], "formation_energy_with_fermi_level_at_valence_band_top_eV": {"-1": null, "-2": 1.38}, "formation_energy_with_fermi_level_in_mid_gap_eV": 1.08, "growth_for_these_energies": {"favours_the_defect": "most", "chemical_potentials_from_elements_at_0_K_eV": {"Cu": -0.11, "Zr": -3.25}, "in_equilibrium_with": ["solid Cu₅Te₄ from our own calculations", "solid ZrTe₅ from the Materials Project"]}, "opposite_growth": {"chemical_potentials_from_elements_at_0_K_eV": {"Cu": 0.0, "Zr": -2.37}, "in_equilibrium_with": ["elemental Cu", "solid ZrTe₂ from the Materials Project"], "adds_to_formation_energy_eV": 0.78}, "unpaired_electrons": {"-2": 1}}, "ground_state": {"method": "r²SCAN+rVV10", "program": "our DFT code", "energy_above_hull_meV_per_atom": 0, "magnetic_order": "none"}, "notes_on_the_results": {"notes": ["Aligned by the mean electrostatic potential, HSE06's valence-band top lies 0.29 eV below r²SCAN+rVV10's, and its conduction-band bottom 0.02 eV above r²SCAN+rVV10's, whose bands overlap by 0.01 eV with the supercell's settings. Since its bands meet or nearly do, r²SCAN+rVV10's edges needn't be the same states as HSE06's, so whatever rests on them is rough. Spin–orbit coupling is left out, and may narrow that gap by up to a few tenths of an eV. Unless it is said below, a deep level stays put while those edges move, so its depth changes by that edge's shift.", "The level (−1/−2) isn't given: a further hole may well be held like the one before it, but this method can't show how deeply. It isn't known whether the defect can turn positive. At a charge of −2 the hole has a wide orbital made of the band's own states, so that hole's energy is counted from the valence-band top, and moves with it from r²SCAN to HSE06.", "At a charge of −2, with one unpaired electron and 37% of the atoms' spin on one Te and two Cu, it has 2 Cu at 2.48 to 2.55 Å and 3 Te at 2.53 Å, where Zr had 6 Te at 2.76 to 3.11 Å and 3 Cu at 2.86 to 3.00 Å (of which 1 Cu is now 3.37 Å away and 3 Te are now 3.83 to 3.96 Å away), and lies 1.2 Å off the site.", "At a charge of −1 it or the atoms near it can rearrange, but the best such structure that was found misses being stable by 0.11 eV where it comes nearest: it has 5 Te at 2.55 to 3.22 Å and 2 Cu at 2.59 to 2.68 Å, where Zr had 6 Te at 2.76 to 3.11 Å and 3 Cu at 2.86 to 3.00 Å (of which 1 Cu is now 3.76 Å away and 1 Te is now 3.67 Å away), and lies 0.7 Å off the site.", "These further numbers aren't settled. By r²SCAN+rVV10's own states, at −1, −2 and −3, (−1/−2) lies 0.03 eV inside the valence band. A carrier in a wide orbital is counted from its band edge there, and moves with it from r²SCAN to HSE06. The energy of so spread a hole depends on the cell. At its one k-point, the perfect crystal's highest filled level lies 0.44 eV below the valence-band top.", "The closed shell at a charge of −3 didn't come out stable, but may be, since in r²SCAN the size correction and the valence-band top's move to HSE06's come to over two thirds of its level's height. Whether a charge more positive than −1 is stable isn't known, since that turns on an energy that this method can't give.", "These numbers aren't settled, and are only for information. With the Fermi level at the valence-band top, the formation energy came out at 1.28 eV or less at a charge of 0 and 1.30 eV or less at −1. A bound isn't a run's energy, but that of the next charge with a weakly bound carrier added.", "With the Fermi level at the valence-band top, the formation energy is 1.74 eV at a charge of −3. By these runs that charge is never stable, and in a larger cell the defect may not keep it."]}, "run_times": {"this_property": ["Our DFT code, r²SCAN single point (12 atoms, 36 k-points): 10 s on 4 vCPUs (AMD EPYC).", "Our DFT code, r²SCAN single point (12 atoms, 360 k-points): 16 s on 16 vCPUs (AMD EPYC).", "Our DFT code, r²SCAN single point with band energies, 3 runs (12 atoms, 160 k-points): from 10 s (bands at 21 k-points) to 22 s (bands at 233 k-points) on 16 vCPUs (AMD EPYC), summing to 43 s.", "Our DFT code, r²SCAN single point with band energies (12 atoms, 80 k-points, bands at 4 k-points): 20 s on 4 vCPUs (AMD EPYC).", "Our DFT code, HSE06 single point with band energies, 4 runs (12 atoms, 64 k-points): from 6.2 min (bands at 3 k-points) to 8.2 min (bands at 11 k-points) on 16 vCPUs (AMD EPYC), summing to 30 min.", "Our DFT code, HSE06 single point (12 atoms, 64 k-points): 3.6 min on 16 vCPUs (AMD EPYC).", "Our DFT code, r²SCAN DFPT permittivity and Born charges with their ground state, stopped by an error (12 atoms, 36 k-points): 4.5 min on 16 vCPUs (AMD EPYC).", "Our DFT code, HSE06 DFPT permittivity and Born charges with their ground state (12 atoms, 36 k-points): 46 min on 32 vCPUs (AMD EPYC).", "Our DFT code, r²SCAN DFPT Γ-point phonons with their ground state (12 atoms, 36 k-points): 19 min on 16 vCPUs (AMD EPYC).", "pydefect, finite-size charge corrections, 12 runs: 2 to 3 s each on 4 vCPUs (AMD EPYC), summing to 35 s.", "Its runs, timed or not, include those on the perfect crystal, and any on an element, but not those behind its hull of competing phases."]}}